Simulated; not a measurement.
{"formula": "NbTcS4", "space_group": "Pm", "property": "electric field gradients and quadrupole couplings", "method": {"name": "r²SCAN+rVV10", "program": "dft", "known_error": "In our tests on 74 crystals, 83 quadrupole couplings of various elements lay typically 10% from the measured ones, and within 25% four times in five, though small ones can be far off."}, "notes": ["The gradients are for atoms at rest. Vzz is the tensor's principal value of largest size. A coupling is the size of eQVzz/h, for the isotope's tabulated quadrupole moment Q (Stone, IAEA, INDC(NDS)-0833, 2021). A site's number counts its element's sites in the structure's order."], "caution": "The crystal's structure or ground state is in some doubt; see the notes after the results.", "values": {"sites": {"Nb": {"Vzz_1e21_V_per_m2": -8.44, "asymmetry": 0.53, "Vzz_axis": "at 50° to its shortest bond (to S)", "isotope": "93Nb", "quadrupole_coupling_size_MHz": 65.3, "highest_NQR_line_MHz": 10.6}, "Tc": {"Vzz_1e21_V_per_m2": 10.7, "asymmetry": 0.17, "isotope": "99Tc", "quadrupole_coupling_size_MHz": 33.3, "highest_NQR_line_MHz": 5.53}, "S1": {"Vzz_1e21_V_per_m2": -9.97, "asymmetry": 0.54, "isotope": "33S", "quadrupole_coupling_size_MHz": 16.7, "highest_NQR_line_MHz": 8.76}, "S2": {"Vzz_1e21_V_per_m2": -9.93, "asymmetry": 0.53, "isotope": "33S", "quadrupole_coupling_size_MHz": 16.7, "highest_NQR_line_MHz": 8.71}, "S3": {"Vzz_1e21_V_per_m2": 8.08, "asymmetry": 0.62, "isotope": "33S", "quadrupole_coupling_size_MHz": 13.6, "highest_NQR_line_MHz": 7.19}, "S4": {"Vzz_1e21_V_per_m2": 7.93, "asymmetry": 0.58, "isotope": "33S", "quadrupole_coupling_size_MHz": 13.3, "highest_NQR_line_MHz": 7.02}}}, "structure": {"cell": {"a": 5.549, "b": 3.209, "c": 6.458, "beta": 107.12}, "sites": [["Nb", "1a", 0, 0, 0], ["Tc", "1b", 0.502, 0.5, 0.0002], ["S", "1a", 0.255, 0, 0.7515], ["S", "1a", 0.4249, 0, 0.2482], ["S", "1b", 0.7364, 0.5, 0.744], ["S", "1b", 0.9122, 0.5, 0.257]], "relaxed_in": "r²SCAN+rVV10", "starting_structure": "a guess, made by putting other elements into another crystal's structure, and relaxing or resizing it with learned potentials"}, "ground_state": {"method": "r²SCAN+rVV10", "program": "dft", "energy_above_hull_meV_per_atom": 0, "magnetic_order": "none"}, "notes_on_the_results": {"notes": ["By Löwdin's projections, Nb's d orbitals hold 4.13 electrons, and dxy + dx²−y² − (dxz + dyz)/2 − dz² is 0.00, with z along the axis of Vzz. These counts move charge from anions to cations, so they compare only between sites with like neighbours, and to about 0.03 electron. A positive imbalance makes Vzz more positive, but uneven p orbitals, which aren't counted, often outweigh it.", "The remaining notes are on the crystal's structure and ground state.", "In r²SCAN+rVV10, a gap as narrow as this crystal's is often half the real one, or less."]}, "run_times": {"this_property": ["r²SCAN+rVV10 single point with electric field gradients (6 atoms, 336 k-points): 27 s on 4 vCPUs (Intel Xeon).", "r²SCAN+rVV10 single point (6 atoms, 336 k-points): 29 s on 4 vCPUs (Intel Xeon).", "Together these used 3.7 vCPU-minutes."]}}